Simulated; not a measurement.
{"formula": "ScMoB4", "space_group": "Immm", "property": "Bader charges", "method": {"name": "r²SCAN, with Bader's analysis of the density", "program": "our DFT code", "known_error": "In our tests on over 100 crystals, our DFT code's and VASP's mean charges of an element differed by 0.01 e in the median, and by about 0.3 e at most, in perchlorates, where our DFT code's match a calculation with all the electrons."}, "notes": ["A Bader charge is not an oxidation state: in a salt it's usually smaller, and in an alloy it also counts how the atoms share the space.", "Our own script averages the atoms' charges, and gives any maximum of the density on a bond between two like atoms of a non-metal or metalloid to those atoms.", "Electrons between the atoms, as in an electride, count as an atom's unless the density has a maximum there."], "values": {"mean_charges_e": {"Sc": 1.57, "Mo": 0.97, "B": -0.64}, "mean_basin_volumes_Å3": {"Sc": 8.5, "Mo": 12.7, "B": 8.4}}, "structure": {"cell": {"a": 3.08, "b": 5.298, "c": 6.701}, "sites": [["Sc", "2a", 0, 0, 0], ["Mo", "2c", 0.5, 0.5, 0], ["B", "8l", 0, 0.3359, 0.2515]], "relaxed_in": "r²SCAN", "starting_structure": "a calculated one from the Open Quantum Materials Database"}, "ground_state": {"method": "r²SCAN", "program": "our DFT code", "energy_above_hull_meV_per_atom": 35, "magnetic_order": "none"}, "run_times": {"this_property": ["Our DFT code, r²SCAN single point with Bader charges (6 atoms, 1,728 k-points): 17 s on 4 vCPUs (AMD EPYC)."]}}